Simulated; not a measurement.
{"formula": "Pd6BiTe", "space_group": "P4/mmm", "property": "orbital make-up of the electronic states", "method": {"name": "r²SCAN, with Löwdin's projections of the states", "program": "our DFT code", "known_error": "In our tests on 61 crystals, our DFT code and VASP agreed within 0.05 eV on a centre and 1 point on a share nine times in ten, but another choice of orbitals often changes a share by 10 to 60% of itself, and typically moves a centre by 0.1 eV, or by 0.3 for an early metal's d and 0.7 for a metal's p."}, "notes": ["Our DFT code projects the states on free atoms' orbitals, made orthogonal by Löwdin's method, and our own script averages over energy, so counts and shares are approximate.", "A shell's centre is the mean energy of the middle 80% of its filled states, over all its element's atoms, and its marks are the means around their 10% and 90% points. Its count includes its share of the bonds, so a formally empty shell has one too.", "Energies are from the Fermi level, and states are counted down to −12 eV, or −17 for Bi 6s, Bi 6p, Te 5s and Te 5p. A shell may have gaps between its marks, so its centre is a mean and needn't be a level. Weight in a distant band can pull a mark far out, and the centre too.", "Densities of states are of both spins, and are converged to about 5%, except beside narrow peaks and in dips. Those at the Fermi level are averaged over about 0.1 eV, so beside a steep edge they take in its tail.", "The rest of the states lies in shells that aren't named, such as most elements' outer s, or in no orbital, as between the atoms. Most metals' empty p shells aren't projected on, so their neighbours' counts and shares take in part of that weight.", "These states are calculated without spin–orbit coupling, which would split Bi 6p and Te 5p."], "structure": {"cell": {"a": 4.076, "c": 8.212}, "sites": [["Pd", "1a", 0, 0, 0], ["Pd", "1b", 0, 0, 0.5], ["Pd", "4i", 0, 0.5, 0.249], ["Bi", "1c", 0.5, 0.5, 0], ["Te", "1d", 0.5, 0.5, 0.5]], "relaxed_in": "r²SCAN", "starting_structure": "a calculated one from the Alexandria database"}, "values": {"filled_shells": {"Pd 4d": {"electrons_per_atom": 9.3, "centre_eV": -2.72, "lower_mark_eV": -4.7, "upper_mark_eV": -1.1}, "Bi 6s": {"electrons_per_atom": 1.7, "centre_eV": -11.54, "lower_mark_eV": -12.7, "upper_mark_eV": -3.2}, "Bi 6p": {"electrons_per_atom": 2.9, "centre_eV": -4.76, "lower_mark_eV": -6.3, "upper_mark_eV": -1.7}, "Te 5s": {"electrons_per_atom": 1.8, "centre_eV": -12.3, "lower_mark_eV": -13.3, "upper_mark_eV": -4.1}, "Te 5p": {"electrons_per_atom": 3.9, "centre_eV": -4.94, "lower_mark_eV": -6.6, "upper_mark_eV": -0.6}}, "states_at_the_fermi_level_per_eV_per_atom": 0.86, "mean_states_per_eV_per_atom_in_ranges_from_the_fermi_level": {"−1.5 to 0 eV": 0.85, "−0.3 to 0 eV": 0.8, "0 to 0.3 eV": 0.72, "0 to 1.5 eV": 0.43}, "shares_at_the_fermi_level_percent": {"Pd 4d": 62, "Te 5p": 18, "Bi 6p": 10, "Bi 6s": 1, "Te 5s": 1, "the rest": 9}, "states_at_the_fermi_level_per_eV_per_atom_of_its_element": {"Pd 4d": 0.71, "Bi 6s": 0.073, "Bi 6p": 0.67, "Te 5s": 0.059, "Te 5p": 1.22}}, "ground_state": {"method": "r²SCAN", "program": "our DFT code", "energy_above_hull_meV_per_atom": 83, "magnetic_order": "none"}, "notes_on_the_results": {"notes": ["Within 1.5 eV of the Fermi level the density of states, per eV and atom and averaged over about 0.1 eV, is highest (2.01) at the lower end of that range. Within 1.5 eV of the Fermi level it is lowest (0.26) at +1.05 eV."]}, "run_times": {"this_property": ["Our DFT code, r²SCAN single point with density of states (8 atoms, 405 k-points, 2,048-point k-mesh for the density of states): 28 s on 16 vCPUs (Intel Xeon)."]}}